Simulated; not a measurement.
{"formula": "La3Au2", "space_group": "C2/m", "property": "relaxed structure and formation energy", "method": {"name": "r²SCAN", "program": "our DFT code", "known_error": "On alloys and other crystals with few anions or none in our tests, it missed measured formation enthalpies by 0.05 eV per atom and volumes by 1.5% on average. Its competing phases and elements may have used any of our builds. Put on one zero, their energies agreed within 0.13 meV per atom in nine of ten, but about one magnetic run in fifty ended in another state."}, "notes": ["DFT took every step of the relaxation. No distortion of lower symmetry was looked for, except any that an order of spins or orbitals brings, so the crystal may be unstable against one.", "The values with spin–orbit coupling rest on a further run, with no atom moved and the spins started along c. All the others leave it out. In our tests on six compounds, our DFT code and VASP differed by 0.01 eV per atom on average in the coupling's effect on the formation energy.", "The hull is built from a list of measured and predicted phases of these elements, in the same method. Most of those were relaxed by a learned potential and then loosely by DFT, which in a few left the potential's cell as it was.", "In our tests the cohesive energies of 22 transition metals missed by 0.4 eV per atom on average, and a compound carries its elements' errors in proportion.", "The states at the Fermi level are averaged over about 0.1 eV.", "A label such as La1 counts that element's sites, in the structure's order.", "The formation energy is relative to double hcp La and fcc Au."], "caution": "Some of these results are doubtful; see the notes after them.", "values": {"formation_energy_eV_per_atom": -0.661, "energy_above_hull_meV_per_atom": 78, "cohesive_energy_eV_per_atom": 4.39, "band_gap_eV": 0.0, "states_at_fermi_level_per_eV_per_atom": 1.01, "unenhanced_sommerfeld_coefficient_mJ_per_K2_per_mol_of_atoms": 2.37, "density_g_per_cm3": 8.75, "volume_Å3_per_atom": 30.77, "magnetic_order": "antiferromagnetic", "kind_of_order_is_decided_in_this_method": true, "net_moment_μB_per_formula_unit": 0.0, "formation_energy_with_spin_orbit_eV_per_atom": -0.687, "band_gap_with_spin_orbit_eV": 0.0, "states_at_fermi_level_with_spin_orbit_per_eV_per_atom": 0.94, "dimensions_of_bonding": 3, "is_polar": false, "nearest_neighbours_Å": {"Au–Au": 2.92, "La–Au": 3.0}, "neighbours": {"La1": "4 Au at 3.00 Å and 4 La at 3.76 Å", "La2": "6 Au (4 at 3.18 to 3.25 and 2 at 3.68 to 4.03 Å) and 6 La at 3.76 to 4.07 Å", "Au": "1 Au at 2.92 Å and 8 La (6 at 3.00 to 3.25 and 2 at 3.68 to 4.03 Å)"}, "lowest_mixture_of_other_formulas": [{"formula": "La2Au", "space_group": "Pnma", "share_of_atoms": 0.6, "formation_energy_eV_per_atom": -0.632, "structure_is_from": "the Materials Project"}, {"formula": "LaAu", "space_group": "Cmcm", "share_of_atoms": 0.4, "formation_energy_eV_per_atom": -0.9, "structure_is_from": "the Materials Project"}], "energy_above_that_mixture_meV_per_atom": 78}, "structure": {"cell": {"a": 12.42, "b": 4.068, "c": 7.304, "beta": 123.52}, "sites": [["La", "2a", 0, 0, 0], ["La", "4i", 0.1942, 0, 0.7002], ["Au", "4i", 0.486, 0, 0.6858]], "relaxed_in": "r²SCAN", "before_relaxation": {"source": "a calculated one from the Alexandria database", "space_group": "C2/m", "cell": {"a": 12.471, "b": 4.109, "c": 7.369, "beta": 125.83}, "sites": [["La", "2a", 0, 0, 0], ["La", "4i", 0.1949, 0, 0.6979], ["Au", "4i", 0.4964, 0, 0.6975]]}}, "notes_on_the_results": {"notes": ["Another structure of this formula, one built by analogy with a form of Y₃Au₂, in space group P4/mbm, lies 42 meV per atom below the crystal. That structure has a formation energy of −0.703 eV per atom and 29.3 Å³ per atom, and is listed with 10 atoms in its primitive cell. On its own mesh of k-points, that structure's gap is zero in r²SCAN.", "Only some starts reach its moments, and DFT often gives such a metal moments that the real one lacks, so this one's may not be real."]}, "run_times": {"relaxation_and_ground_state": ["The learned potential PET-MAD, first guess at the structure, which DFT may not use (5 atoms): 12 s on 4 vCPUs (Intel Xeon).", "Our DFT code, r²SCAN single point, 34 runs (5 atoms): from 9 s (225 k-points, light settings) to 99 s (225 k-points, spin-polarised, light settings) on 4 vCPUs (Intel Xeon), summing to 21 min.", "Our DFT code, r²SCAN single point, 16 runs (spin-polarised): from 14 s (10 atoms, 120 k-points, light settings) to 70 s (5 atoms, 576 k-points) on 16 vCPUs, summing to 8.5 min.", "Our DFT code, r²SCAN relaxation, 8 runs (5 atoms): from 11 s (108 k-points, spin-polarised, 3 steps) to 2.6 min (240 k-points, spin-polarised, 9 steps) on 16 vCPUs (Intel Xeon), summing to 5.9 min.", "Our DFT code, r²SCAN single point with band energies (5 atoms, 576 k-points, bands at 418 k-points, spin-polarised): 1.7 min on 16 vCPUs (Intel Xeon).", "Our DFT code, r²SCAN single point with density of states (5 atoms, 135 k-points, 1,080-point k-mesh for the density of states, spin-polarised): 33 s on 16 vCPUs (Intel Xeon).", "Our DFT code, r²SCAN+SOC single point with density of states (5 atoms, 135 k-points, 1,080-point k-mesh for the density of states): 2.6 min on 16 vCPUs (Intel Xeon).", "Together these used 6.6 vCPU-hours."]}}